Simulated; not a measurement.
{"material": "amorphous SiO₂/largely crystalline HfO₂ with an oxide layer of 75% Sr and 25% Ho", "family": "dipole layers between amorphous silica and largely crystalline hafnia", "design": {"dopant": "Sr", "codopant": "Ho", "share": 25}, "added_cations_1e14_per_cm2": {"Ho": 1.81, "Sr": 5.44}, "method": "Learned potentials made this structure. NEP89 quenched the two films, and PET-MAD relaxed them, and then, with every mass set to 25 u, melted the middle of the stack at 5000 K, held it at 3200 K for 4.5 ps, cooled it to 1400 K in 9 ps and then to 100 K, and relaxed it. r²SCAN in our DFT code at 500 eV (PAW, Γ point, dipole correction) then relaxed it for up to 12 steps, towards 0.12 eV/Å. Atoms tagged 0 stayed where the potentials put them, and those tagged 2 moved as one body. The undoped stacks' and crystalline oxides' values were calculated beforehand in our DFT code, with the same PAW files. A threshold shift is the vacuum step of a blank, which is the same stack with a layer of HfO₂, less this stack's. The learned potential is poor for open 4f shells, so it melted Y in place of Ho, and only the DFT relaxation tells the two apart. There Ho is trivalent, with its 4f electrons held in the core, so their levels are left out of the gap.", "check_against_measurements": "This method missed its check: for six elements, differences between mean shifts were 0.32 V off, where 0.25 was allowed and predicting no change gives 0.44. That supports a large change's direction, and not its size. The other quantities are unchecked. No measured shift was compared for Ho. Measured with Sr alone, in other stacks: the most negative of five caps of unknown dose (Kirsch et al., Applied Physics Letters, 2008), whose shifts were 0.25 to 0.6 V in size (Sivasubramani et al., VLSI Symposium 2007).", "limits": "There is no silicon channel, gate metal or fixed charge, and the layer was put at the interface by hand. The potentials have no explicit long-range electrostatics. PET-MAD's energies favour large dipoles more than r²SCAN's do, so it probably exaggerates differences between layers. The slab's free faces can set its gap. The melt's height is fixed by an assumed volume for each oxide, which the added thickness mostly repeats.", "note": "This is one small glass. Its step scatters from glass to glass by 0.6 to 1.2 V, depending on the layer, so only the mean of many is a prediction. A state's shares are as our DFT code divides it among the atoms, and another division would give other shares.", "caution": "Some of these results are doubtful; see the notes after them.", "zero_of_the_shifts": "The blank only adds HfO₂ to HfO₂, which should shift nothing, yet its vacuum step lies 0.26 ± 0.05 V from that of the stack with no layer, for an unknown cause. So the zero of these shifts is unsure by about that much, and those from the blank were mostly more negative than the measured ones.", "threshold_shift_of_all_cells_V": {"mean": -0.954, "standard_error": 0.081, "cells": 128, "mean_from_the_stack_with_no_layer": -0.689}, "r2SCAN": {"vacuum_step_hafnia_less_silica_eV": -0.104, "slab_gap_eV": 3.723, "highest_filled_state_shares": {"O": 0.93, "Si": 0.0, "Hf": 0.07, "Ho": 0.0, "Sr": 0.0}, "lowest_empty_state_shares": {"O": 0.59, "Si": 0.1, "Hf": 0.22, "Ho": 0.02, "Sr": 0.08}, "threshold_shift_V": -0.923, "largest_force_left_eV_per_angstrom": 0.114, "dopants": {"Ho": {"effective_coordination_number": 5.42, "oxygen_bond_angstrom": 2.227, "share_of_its_oxygens_on_Si": 0.73, "share_of_its_oxygens_on_Hf": 0.45}, "Sr": {"effective_coordination_number": 5.11, "oxygen_bond_angstrom": 2.561, "share_of_its_oxygens_on_Si": 0.56, "share_of_its_oxygens_on_Hf": 0.47}}, "Si_O_Si_bridges": 41, "oxygens_on_one_Si": 14, "O_O_bonds": 0}, "structure_from_the_learned_potentials": {"cell_angstrom": [10.5, 10.5, 29.0], "elements": "O Si O Si O O O O O O Si O Si O O O O Si O Si O O O Si O O Si O O O O Si Si Si O O Si O Si O O O O O O O Si Si Si O Si O Si Si O Si O O O O Si O Si Si O O O O O O Si O O Hf O O O O O O O Hf O O Hf O O Hf Hf Hf Hf O O O O O Hf O O O O O Hf O Hf Hf Hf O Hf O Hf Hf O O O Hf O Hf Hf O O O O Hf O O O O O O Hf O O Hf O O Hf O O Hf Hf O O O O Ho O O Sr Sr O Sr O Sr Sr O Ho O O Sr O", "tags": "10001100010110110101101110011001111100011100111000100111100001000000010011211212221112221112221121211221212112211211211221221222211222112112221111111111111111111", "positions_angstrom": [[0.939, 3.666, 9.952], [8.499, 0.38, 6.405], [6.005, 5.307, 7.997], [9.253, 5.872, 6.94], [5.584, 2.06, 11.456], [7.019, 3.68, 9.796], [2.183, 1.842, 8.185], [8.112, 10.235, 7.848], [0.698, 2.908, 6.265], [6.303, 9.264, 9.725], [9.8, 2.844, 7.112], [6.99, 7.707, 12.001], [0.993, 2.247, 9.308], [5.594, 0.103, 7.378], [4.065, 4.53, 12.543], [8.164, 2.326, 11.678], [1.512, 9.627, 7.854], [7.328, 9.048, 11.074], [10.091, 1.973, 8.449], [9.352, 7.185, 9.814], [4.375, 4.008, 9.781], [7.318, 10.379, 5.393], [6.79, 1.199, 9.436], [4.178, 5.084, 11.029], [7.184, 10.194, 12.157], [7.854, 5.862, 6.107], [1.434, 7.113, 6.09], [2.751, 10.462, 12.273], [2.65, 8.401, 9.853], [1.994, 0.681, 5.825], [9.397, 4.352, 7.478], [0.017, 0.59, 14.412], [1.715, 1.167, 12.093], [3.552, 3.274, 13.486], [8.425, 6.039, 10.586], [1.997, 7.742, 12.47], [5.011, 2.874, 6.19], [5.503, 6.865, 5.89], [4.252, 7.87, 5.897], [8.739, 8.617, 10.318], [0.333, 1.278, 12.916], [1.377, 1.135, 10.473], [9.069, 6.907, 8.203], [4.816, 9.271, 5.182], [0.392, 7.016, 10.354], [2.887, 5.986, 10.691], [8.245, 4.863, 14.211], [2.5, 8.381, 8.246], [2.096, 2.129, 6.581], [8.59, 2.023, 6.382], [1.946, 7.306, 10.947], [5.71, 4.23, 5.609], [5.738, 3.947, 8.873], [7.085, 6.137, 11.557], [7.659, 6.013, 15.211], [6.965, 2.273, 10.635], [2.646, 3.753, 14.755], [1.685, 7.072, 7.71], [0.053, 6.23, 5.972], [9.991, 10.393, 6.099], [1.025, 9.971, 6.324], [5.62, 5.869, 10.944], [6.66, 10.376, 8.56], [6.28, 5.552, 6.396], [3.852, 8.416, 7.364], [5.303, 1.534, 5.308], [3.381, 3.003, 6.156], [5.571, 2.79, 7.734], [1.128, 8.597, 5.496], [2.607, 2.5, 12.386], [5.718, 0.02, 5.755], [2.946, 6.941, 5.405], [1.078, 5.048, 20.017], [2.849, 6.082, 19.614], [6.346, 9.198, 21.999], [5.888, 9.492, 17.474], [0.856, 1.254, 18.019], [6.343, 3.951, 22.0], [8.09, 0.057, 20.123], [8.096, 3.625, 23.811], [8.096, 8.876, 23.812], [4.594, 5.065, 22.294], [6.27, 2.344, 17.276], [1.218, 10.395, 20.235], [10.029, 0.742, 19.466], [9.844, 9.199, 21.995], [1.102, 1.183, 23.758], [8.094, 10.314, 22.285], [10.295, 4.199, 18.565], [1.61, 1.965, 16.444], [8.139, 2.221, 16.401], [9.848, 1.224, 21.804], [4.596, 1.183, 23.758], [2.842, 3.952, 22.001], [4.484, 10.368, 20.201], [10.063, 1.813, 15.43], [4.596, 10.313, 22.286], [3.159, 5.993, 17.643], [1.093, 3.623, 23.818], [6.041, 6.286, 17.653], [3.144, 9.33, 17.606], [6.345, 6.475, 21.809], [2.844, 7.729, 23.39], [4.26, 7.659, 19.393], [2.844, 2.476, 23.386], [5.202, 0.569, 16.379], [9.845, 2.478, 23.386], [9.857, 6.24, 18.228], [7.796, 9.439, 18.308], [1.09, 8.876, 23.812], [1.095, 5.063, 22.293], [10.068, 7.496, 19.776], [8.583, 0.744, 17.716], [2.847, 1.229, 21.798], [8.245, 8.144, 16.765], [2.938, 9.456, 19.585], [4.59, 3.623, 23.814], [6.227, 6.391, 19.761], [4.218, 7.756, 17.165], [9.848, 3.948, 21.999], [8.088, 1.186, 23.756], [1.561, 7.714, 19.743], [1.101, 6.435, 23.762], [1.094, 10.315, 22.285], [8.666, 4.148, 17.179], [2.849, 6.479, 21.806], [2.843, 9.203, 22.004], [9.844, 6.475, 21.809], [8.097, 6.435, 23.764], [7.717, 3.36, 14.617], [8.013, 6.235, 17.166], [6.343, 1.225, 21.8], [4.596, 8.872, 23.812], [6.346, 7.727, 23.39], [4.826, 2.547, 14.174], [9.453, 2.692, 19.468], [9.845, 7.731, 23.388], [4.605, 5.109, 20.138], [4.71, 9.926, 14.87], [6.343, 2.478, 23.384], [8.097, 5.065, 22.291], [4.595, 6.432, 23.768], [9.856, 9.167, 18.83], [7.662, 5.053, 19.995], [9.599, 9.835, 14.276], [6.708, 1.682, 13.336], [9.823, 5.005, 13.991], [1.548, 0.321, 15.016], [7.535, 8.846, 14.485], [1.414, 5.681, 15.399], [7.447, 5.147, 12.768], [6.93, 2.449, 19.778], [1.1, 3.854, 17.126], [4.61, 3.999, 16.482], [3.974, 0.732, 10.224], [3.326, 7.432, 15.425], [2.834, 9.161, 14.082], [7.031, 0.785, 15.334], [7.787, 7.694, 19.452], [9.913, 4.031, 11.667], [3.576, 1.75, 16.77]]}, "structure_after_r2SCAN": {"cell_angstrom": [10.5, 10.5, 29.0], "elements": "O Si O Si O O O O O O Si O Si O O O O Si O Si O O O Si O O Si O O O O Si Si Si O O Si O Si O O O O O O O Si Si Si O Si O Si Si O Si O O O O Si O Si Si O O O O O O Si O O Hf O O O O O O O Hf O O Hf O O Hf Hf Hf Hf O O O O O Hf O O O O O Hf O Hf Hf Hf O Hf O Hf Hf O O O Hf O Hf Hf O O O O Hf O O O O O O Hf O O Hf O O Hf O O Hf Hf O O O O Ho O O Sr Sr O Sr O Sr Sr O Ho O O Sr O", "tags": "10001100010110110101101110011001111100011100111000100111100001000000010011211212221112221112221121211221212112211211211221221222211222112112221111111111111111111", "positions_angstrom": [[0.937, 3.634, 9.981], [8.499, 0.38, 6.405], [6.005, 5.307, 7.997], [9.253, 5.872, 6.94], [5.475, 2.014, 11.36], [6.995, 3.666, 9.821], [2.183, 1.842, 8.185], [8.112, 10.235, 7.848], [0.698, 2.908, 6.265], [6.266, 9.232, 9.674], [9.8, 2.844, 7.112], [6.928, 7.63, 11.945], [0.989, 2.23, 9.304], [5.594, 0.103, 7.378], [3.942, 4.459, 12.427], [8.058, 2.241, 11.711], [1.512, 9.627, 7.854], [7.257, 8.986, 11.039], [10.091, 1.973, 8.449], [9.314, 7.164, 9.812], [4.332, 3.994, 9.701], [7.318, 10.379, 5.393], [6.826, 1.188, 9.42], [4.11, 5.05, 10.944], [7.03, 10.124, 12.108], [7.854, 5.862, 6.107], [1.434, 7.113, 6.09], [2.653, 10.362, 12.207], [2.638, 8.403, 9.849], [1.994, 0.681, 5.825], [9.397, 4.352, 7.478], [-0.167, 0.358, 14.275], [1.61, 1.057, 12.044], [3.42, 3.232, 13.398], [8.392, 6.0, 10.554], [1.93, 7.651, 12.414], [5.011, 2.874, 6.19], [5.503, 6.865, 5.89], [4.252, 7.87, 5.897], [8.685, 8.586, 10.312], [0.196, 1.107, 12.818], [1.314, 1.066, 10.418], [9.069, 6.907, 8.203], [4.816, 9.271, 5.182], [0.36, 7.018, 10.297], [2.849, 5.975, 10.574], [8.063, 4.675, 14.147], [2.5, 8.381, 8.246], [2.096, 2.129, 6.581], [8.59, 2.023, 6.382], [1.904, 7.269, 10.886], [5.71, 4.23, 5.609], [5.738, 3.947, 8.873], [7.03, 6.059, 11.498], [7.38, 5.766, 15.128], [6.9, 2.243, 10.631], [2.528, 3.747, 14.645], [1.685, 7.072, 7.71], [0.053, 6.23, 5.972], [9.991, 10.393, 6.099], [1.025, 9.971, 6.324], [5.557, 5.833, 10.882], [6.66, 10.376, 8.56], [6.28, 5.552, 6.396], [3.852, 8.416, 7.364], [5.303, 1.534, 5.308], [3.381, 3.003, 6.156], [5.571, 2.79, 7.734], [1.128, 8.597, 5.496], [2.457, 2.41, 12.357], [5.718, 0.02, 5.755], [2.946, 6.941, 5.405], [0.812, 4.689, 19.845], [2.537, 5.764, 19.418], [6.028, 8.847, 21.796], [5.599, 9.211, 17.218], [0.631, 0.966, 17.899], [6.025, 3.601, 21.797], [7.769, -0.27, 19.931], [7.778, 3.274, 23.608], [7.778, 8.526, 23.609], [4.276, 4.715, 22.091], [6.047, 2.095, 17.13], [0.891, 10.041, 20.044], [9.729, 0.436, 19.276], [9.526, 8.849, 21.792], [0.784, 0.832, 23.556], [7.776, 9.964, 22.082], [10.005, 3.918, 18.414], [1.367, 1.712, 16.352], [7.951, 1.992, 16.288], [9.53, 0.874, 21.601], [4.278, 0.832, 23.555], [2.524, 3.602, 21.798], [4.187, 10.034, 19.996], [9.857, 1.557, 15.31], [4.278, 9.962, 22.083], [2.848, 5.758, 17.44], [0.775, 3.272, 23.616], [5.726, 6.013, 17.471], [2.842, 9.027, 17.441], [6.027, 6.125, 21.606], [2.526, 7.378, 23.187], [3.97, 7.338, 19.252], [2.526, 2.126, 23.183], [5.0, 0.404, 16.213], [9.527, 2.128, 23.184], [9.591, 5.966, 18.113], [7.492, 9.161, 18.132], [0.772, 8.526, 23.61], [0.777, 4.713, 22.09], [9.768, 7.247, 19.64], [8.336, 0.424, 17.525], [2.529, 0.879, 21.595], [7.984, 7.89, 16.607], [2.627, 9.13, 19.412], [4.272, 3.272, 23.611], [5.892, 6.076, 19.578], [4.008, 7.503, 17.03], [9.53, 3.598, 21.796], [7.77, 0.836, 23.553], [1.25, 7.384, 19.561], [0.783, 6.085, 23.559], [0.775, 9.965, 22.082], [8.398, 3.924, 17.025], [2.531, 6.128, 21.603], [2.525, 8.853, 21.801], [9.526, 6.124, 21.606], [7.778, 6.084, 23.561], [7.563, 3.153, 14.499], [7.746, 5.998, 17.085], [6.025, 0.875, 21.597], [4.278, 8.522, 23.609], [6.028, 7.376, 23.188], [4.688, 2.492, 14.078], [9.119, 2.379, 19.224], [9.527, 7.381, 23.185], [4.29, 4.772, 19.922], [4.557, 9.894, 14.602], [6.025, 2.127, 23.181], [7.779, 4.714, 22.088], [4.277, 6.082, 23.565], [9.545, 8.878, 18.646], [7.336, 4.731, 19.766], [9.441, 9.588, 14.1], [6.518, 1.557, 13.271], [9.648, 4.844, 13.98], [1.354, 0.091, 14.9], [7.308, 8.702, 14.395], [1.215, 5.555, 15.375], [7.353, 5.012, 12.665], [6.59, 2.158, 19.614], [0.816, 3.585, 16.984], [4.413, 3.829, 16.37], [3.902, 0.596, 10.214], [3.252, 7.265, 15.241], [2.705, 9.023, 13.995], [6.856, 0.6, 15.2], [7.474, 7.356, 19.201], [9.843, 3.895, 11.688], [3.348, 1.543, 16.59]]}, "notes_on_the_results": {"known_limit": "Where our DFT code holds a lanthanide's 4f shell in the core, it uses pslibrary's PAW files with an added f projector. That projector was set by agreement with VASP, so a repeat in VASP isn't wholly independent. "}, "run_times": ["melt and quench of 2 cells with the learned potential PET-MAD, 64 runs (161 atoms): 2,515 to 6,656 s each on 4 vCPUs (AMD EPYC, Intel Xeon).", "r²SCAN relaxation in our DFT code, 128 runs (161 atoms): 128 to 1,848 s each on 16 vCPUs (AMD EPYC, Intel Xeon).", "HSE06 single point in our DFT code, 4 runs (161 atoms): 502 to 836 s each on 16 vCPUs (AMD EPYC, Intel Xeon)."]}